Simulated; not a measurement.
{"material": "amorphous Fe₇₈B₁₂Nb₁₀", "nominal_atomic_percent": {"B": 12.0, "Fe": 78.0, "Nb": 10.0}, "how_its_cells_were_made": "The learned potential PET-OMat-S 1.0 cooled 4 melts of about 100 atoms (starting temperature 3000 to 3500 K) at 81 to 95 K/ps, with its pressure corrected to DFT's, to 45% of their starting temperature, and then to 300 K in a few ps. VASP, in r²SCAN at one k-point, with collinear spin from a ferromagnetic start, then relaxed each glass's atoms and volume at 0 K. So fast a quench leaves more disorder than a real glass has, and the composition may really crystallise or unmix.", "cell": "Number 3 of 3. One cell's values scatter about the glass's.", "atoms_in_the_cell": {"B": 12, "Fe": 78, "Nb": 10}, "structure": {"method": "A learned potential's quench, relaxed in r²SCAN by VASP.", "cubic_cell_side_angstrom": 10.55, "positions_angstrom": {"B": [[9.88, 5.36, 5.23], [3.05, 9.46, 1.47], [8.44, 2.47, 2.36], [7.09, 4.43, 4.05], [2.24, 6.73, 4.69], [1.33, 1.52, 6.43], [0.61, 5.5, 8.18], [3.0, 8.15, 7.94], [0.22, 8.42, 2.34], [5.51, 9.62, 9.16], [8.43, 7.04, 10.02], [9.46, 8.46, 6.79]], "Fe": [[7.05, 9.01, 7.27], [5.61, 3.59, 0.33], [6.26, 4.83, 7.47], [7.37, 4.28, 1.99], [9.11, 3.36, 4.22], [10.01, 3.77, 1.82], [3.57, 10.11, 8.45], [5.24, 2.65, 6.61], [8.81, 5.66, 3.45], [9.97, 1.24, 5.43], [7.95, 4.96, 5.86], [10.44, 3.88, 9.68], [9.71, 6.29, 7.05], [2.51, 6.51, 9.15], [8.71, 0.15, 7.38], [10.38, 0.14, 9.62], [2.05, 4.18, 8.74], [9.0, 5.5, 0.61], [8.33, 3.05, 0.12], [1.42, 9.0, 9.42], [3.0, 4.73, 4.6], [8.56, 4.49, 8.39], [5.99, 6.86, 6.16], [0.93, 10.09, 1.24], [8.68, 8.07, 3.11], [0.98, 7.64, 7.56], [6.52, 6.37, 3.86], [10.55, 6.51, 2.06], [3.83, 2.16, 8.48], [0.9, 2.05, 0.45], [6.07, 0.44, 5.39], [8.16, 0.85, 3.64], [3.16, 3.08, 0.1], [0.69, 4.83, 3.72], [10.54, 6.7, 9.74], [7.51, 9.73, 1.87], [5.36, 4.58, 5.25], [4.39, 4.55, 8.78], [9.31, 8.62, 8.79], [2.28, 3.24, 2.46], [6.82, 1.57, 1.36], [0.13, 1.8, 2.95], [3.96, 9.8, 4.37], [1.53, 0.09, 4.79], [5.2, 1.2, 10.02], [3.75, 8.49, 10.22], [9.44, 8.6, 0.66], [3.35, 0.72, 6.39], [0.53, 10.09, 7.06], [1.3, 5.52, 6.11], [2.11, 8.56, 3.27], [1.41, 1.69, 8.5], [2.5, 0.68, 2.6], [2.65, 6.16, 2.69], [4.68, 8.97, 6.53], [1.46, 2.68, 4.7], [3.5, 6.29, 6.72], [5.17, 9.93, 0.86], [10.17, 10.04, 3.29], [8.18, 7.31, 5.47], [5.6, 0.26, 3.0], [9.34, 2.05, 8.66], [7.75, 6.83, 8.01], [6.39, 8.78, 4.31], [5.77, 0.6, 7.72], [1.83, 7.73, 0.93], [4.26, 7.09, 4.47], [6.83, 5.38, 9.87], [6.49, 2.53, 3.71], [2.45, 8.53, 5.87], [4.42, 1.98, 1.73], [6.89, 8.33, 10.03], [9.3, 0.9, 1.18], [8.62, 9.67, 5.22], [6.68, 2.79, 8.85], [2.84, 0.52, 0.02], [4.51, 8.11, 2.33], [2.85, 3.34, 6.63]], "Nb": [[0.11, 7.69, 4.81], [1.49, 5.0, 0.75], [4.0, 2.13, 4.32], [6.96, 7.04, 1.52], [10.51, 3.57, 6.82], [7.75, 2.41, 6.35], [4.82, 4.62, 2.72], [5.17, 7.25, 8.53], [7.63, 0.12, 9.78], [4.35, 6.08, 0.5]]}}, "density": {"method": "The volume that VASP's r²SCAN gave after the learned potential's quench.", "known_error": "Against 31 measured amorphous metals it was 3% high on average, and its root-mean-square error in a change was 9%.", "g_per_cm3": 7.66}}